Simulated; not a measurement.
{"formula": "CaPdIn3", "space_group": "I4mm", "property": "relaxed structure and formation energy", "method": {"name": "r²SCAN", "program": "dft", "known_error": "On alloys and other crystals with few anions or none in our tests, it missed measured formation enthalpies by 0.05 eV per atom and volumes by 1.5% on average. Its competing phases and elements may have used any of our builds. Put on one zero, their energies agreed within 0.13 meV per atom in nine of ten, but about one magnetic run in fifty ended in another state."}, "notes": ["A learned potential took the relaxation's first steps, and DFT finished it. No distortion of lower symmetry was looked for, except any that an order of spins or orbitals brings, so the crystal may be unstable against one.", "The hull is built from a list of measured and predicted phases of these elements, in the same method. Most of those were relaxed by a learned potential and then loosely by DFT, which in a few left the potential's cell as it was.", "In our tests the cohesive energies of 22 transition metals missed by 0.4 eV per atom on average, and a compound carries its elements' errors in proportion.", "The states at the Fermi level are averaged over about 0.1 eV.", "A label such as In1 counts that element's sites, in the structure's order.", "The formation energy is relative to fcc Ca, fcc Pd (ferromagnetic in r²SCAN, unlike the real metal; the moments lower that metal by about 10 meV per Pd atom) and tetragonal In.", "Our list of phases has no other structure of this formula, so none was compared."], "values": {"formation_energy_eV_per_atom": -0.532, "energy_above_hull_meV_per_atom": 81, "cohesive_energy_eV_per_atom": 3.21, "band_gap_eV": 0.0, "states_at_fermi_level_per_eV_per_atom": 0.45, "unenhanced_sommerfeld_coefficient_mJ_per_K2_per_mol_of_atoms": 1.07, "density_g_per_cm3": 6.65, "volume_Å3_per_atom": 24.51, "magnetic_order": "none", "dimensions_of_bonding": 3, "is_polar": true, "nearest_neighbours_Å": {"Pd–In": 2.62, "Ca–Pd": 3.33}, "neighbours": {"Ca": "4 Pd at 3.33 Å and 8 In (4 at 3.44 and 4 at 3.56 Å)", "Pd": "5 In (1 at 2.62 and 4 at 2.74 Å) and 4 Ca at 3.33 Å", "In1": "1 Pd at 2.62 Å, 4 In at 3.02 Å and 4 Ca at 3.44 Å", "In2": "2 Pd at 2.74 Å (107° apart), 6 In (2 at 3.02 and 4 at 3.12 Å) and 2 Ca at 3.56 Å"}, "lowest_mixture_of_other_formulas": [{"formula": "CaIn2", "space_group": "P6_3/mmc", "share_of_atoms": 0.4, "formation_energy_eV_per_atom": -0.594, "structure_is_from": "the Materials Project"}, {"formula": "Pd2In3", "space_group": "P-3m1", "share_of_atoms": 0.333, "formation_energy_eV_per_atom": -0.556, "structure_is_from": "the Materials Project"}, {"formula": "CaPdIn2", "space_group": "Cmcm", "share_of_atoms": 0.267, "formation_energy_eV_per_atom": -0.715, "structure_is_from": "the Materials Project"}], "energy_above_that_mixture_meV_per_atom": 81}, "structure": {"cell": {"a": 4.412, "c": 12.593}, "sites": [["Ca", "2a", 0, 0, 0], ["Pd", "2a", 0, 0, 0.4067], ["In", "2a", 0, 0, 0.6148], ["In", "4b", 0, 0.5, 0.278]], "relaxed_in": "r²SCAN", "before_relaxation": {"source": "a calculated one from the Alexandria database", "space_group": "I4mm", "cell": {"a": 4.475, "c": 12.577}, "sites": [["Ca", "2a", 0, 0, 0], ["Pd", "2a", 0, 0, 0.4042], ["In", "2a", 0, 0, 0.6136], ["In", "4b", 0, 0.5, 0.2771]]}}, "notes_on_the_results": {"notes": ["No moments survive from a start with parallel spins."]}, "run_times": {"relaxation_and_ground_state": ["The learned potential PET-MAD, first guess at the structure, which DFT may not use (5 atoms): 9 s on 4 vCPUs (AMD EPYC).", "r²SCAN single point, 4 runs (5 atoms): from 4 s (256 k-points, light settings) to 13 s (72 k-points, spin-polarised) on 4 vCPUs (Intel Xeon), summing to 34 s.", "r²SCAN relaxation (5 atoms, 288 k-points, 5 steps): 19 s on 4 vCPUs (Intel Xeon).", "r²SCAN single point with band energies (5 atoms, 400 k-points, bands at 172 k-points): 53 s on 4 vCPUs (Intel Xeon).", "Together these used 7.7 vCPU-minutes."]}}